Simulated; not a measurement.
{"formula": "Mo2C", "space_group": "Pbcn", "property": "core-level binding energy in X-ray photoemission", "of": {"line": "Mo 3d5/2"}, "method": {"name": "HSE06 without the valence electrons' spin–orbit coupling, with a core electron lifted to the Fermi level on one atom in a supercell of 48 atoms, and the valence electrons relaxed (ΔSCF)", "program": "dft", "known_error": "In our tests without moments, this calculation in HSE06 put 15 measured lines of elements past Ti too low by 0.4 to 2.8 eV, so only differences between one element's crystals should be set against measurements."}, "notes": ["The energies are the calculation's own, with no measured line to set their scale. In the supercell, the DFT code's search for a lower state of the electrons was off. Satellites, vibrations and surfaces are left out."], "structure": {"cell": {"a": 4.721, "b": 6.053, "c": 5.211}, "sites": [["Mo", "8d", 0.2456, 0.1223, 0.0797], ["C", "4c", 0, 0.3778, 0.25]], "relaxed_in": "r²SCAN", "starting_structure": "a calculated one from the Materials Project"}, "values": {"binding_energy_from_the_fermi_level_eV": 227.13, "counted_from": "the Fermi level"}, "ground_state": {"method": "r²SCAN", "program": "dft", "energy_above_hull_meV_per_atom": 0, "magnetic_order": "none"}, "notes_on_the_results": {"notes": ["The same calculation in plain r²SCAN gives 228.59 eV. Part of that difference is the core's own, and alike in all of the element's crystals."]}, "run_times": {"this_property": ["HSE06 single point (12 atoms, 180 k-points): 1.7 min on 16 vCPUs (AMD EPYC).", "HSE06 ΔSCF core-level binding energy from a ground state and a spin-polarised core-hole run (48 atoms, 45 k-points): 67 min on 32 vCPUs (Intel Xeon).", "r²SCAN single point (12 atoms, 180 k-points): 10 s on 4 vCPUs (AMD EPYC).", "r²SCAN ΔSCF core-level binding energy from a ground state and a spin-polarised core-hole run (48 atoms, 45 k-points): 3.8 min on 16 vCPUs (AMD EPYC).", "Together these used 37 vCPU-hours."]}}